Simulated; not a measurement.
{"formula": "Ba2RhAuZn6", "space_group": "Fm-3m", "property": "electric field gradients and quadrupole couplings", "method": {"name": "r²SCAN", "program": "dft", "known_error": "In our tests on 74 crystals, 83 quadrupole couplings of various elements lay typically 10% from the measured ones, and within 25% four times in five, though small ones can be far off."}, "notes": ["The gradients are for atoms at rest. Vzz is the tensor's principal value of largest size. A coupling is the size of eQVzz/h, for the isotope's tabulated quadrupole moment Q (Stone, IAEA, INDC(NDS)-0833, 2021).", "Spin–orbit coupling is left out, which can move the gradients at and beside Au. In our tests it moved some heavy elements' by next to nothing, and Bi's in Bi₂Se₃ by over half."], "structure": {"cell": {"a": 9.814}, "sites": [["Ba", "8c", 0.25, 0.25, 0.25], ["Rh", "4a", 0, 0, 0], ["Au", "4b", 0.5, 0.5, 0.5], ["Zn", "24e", 0.2446, 0, 0]], "relaxed_in": "r²SCAN", "starting_structure": "a calculated one from the Alexandria database"}, "values": {"sites": {"Ba": {"Vzz_1e21_V_per_m2": 0.0}, "Rh": {"Vzz_1e21_V_per_m2": 0.0}, "Au": {"Vzz_1e21_V_per_m2": 0.0}, "Zn": {"Vzz_1e21_V_per_m2": -13.2, "asymmetry": 0.0, "Vzz_axis": "along ⟨100⟩ (along its bonds to Au and Rh)", "isotope": "67Zn", "quadrupole_coupling_size_MHz": 38.8, "highest_NQR_line_MHz": 11.7}}}, "ground_state": {"method": "r²SCAN", "program": "dft", "energy_above_hull_meV_per_atom": 80, "magnetic_order": "none"}, "notes_on_the_results": {"notes": ["Among the atoms of Zn, Vzz lies along 3 different directions."]}, "run_times": {"this_property": ["r²SCAN single point with electric field gradients (10 atoms, 12×12×12 k-mesh): 9 s on 16 vCPUs (Intel Xeon).", "r²SCAN single point with electric field gradients (10 atoms, 9×9×9 k-mesh): 23 s on 4 vCPUs (Intel Xeon).", "Together these used 3.9 vCPU-minutes."]}}